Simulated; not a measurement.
{"formula": "CoSn2Br6", "space_group": "C2/c", "property": "relaxed structure and formation energy", "method": {"name": "r²SCAN+U+rVV10 (U = 2.3 eV on Co)", "program": "dft", "known_error": "On oxides and halides with a U in our tests, it missed measured formation enthalpies by 0.03 eV per atom and volumes by 2% on average. Its competing phases and elements may have used any of our builds. Put on one zero, their energies agreed within 0.13 meV per atom in nine of ten, but about one magnetic run in fifty ended in another state."}, "notes": ["A learned potential took the relaxation's first steps, and DFT finished it. No distortion of lower symmetry was looked for, except any that an order of spins or orbitals brings, so the crystal may be unstable against one.", "The values with spin–orbit coupling rest on a further run, with no atom moved and the spins started along c. All the others leave it out.", "The hull is built from a list of measured and predicted phases of these elements, in the same method. Most of those were relaxed by a learned potential and then loosely by DFT, which in a few left the potential's cell as it was.", "The energies of the metals with a U, and of O₂, F₂ and Cl₂, each have a shift that is fitted to measured formation enthalpies.", "A label such as Br1 counts that element's sites, in the structure's order.", "Our list of phases has no other structure of this formula, so none was compared.", "In our tests on five chlorides and bromides, the gap in r²SCAN with a U was up to 1.5 eV too narrow.", "r²SCAN+U+rVV10 can choose the wrong magnetic order, or give one to a crystal that really has none."], "caution": "Some of these results are doubtful; see the notes after them.", "values": {"formation_energy_eV_per_atom": -0.713, "energy_above_hull_meV_per_atom": 68, "band_gap_eV": 2.07, "gap_is_direct": true, "least_direct_gap_eV": 2.07, "density_g_per_cm3": 4.37, "volume_Å3_per_atom": 32.77, "magnetic_order": "antiferromagnetic", "kind_of_order_is_decided_in_this_method": true, "net_moment_μB_per_formula_unit": 0.0, "formation_energy_with_spin_orbit_eV_per_atom": -0.705, "band_gap_with_spin_orbit_eV": 2.03, "dimensions_of_bonding": 1, "is_polar": false, "nearest_neighbours_Å": {"Co–Br": 2.43, "Sn–Br": 2.72}, "neighbours": {"Co": "4 Br at 2.43 Å [CoBr₄ tetrahedron, angles 101 to 119°]", "Sn": "6 Br (3 at 2.72 to 2.78 and 3 at 3.26 to 3.40 Å)", "Br1": "1 Co at 2.43 Å and 1 Sn at 2.76 Å (Co–Br–Sn 115°)", "Br2": "1 Co at 2.43 Å and 1 Sn at 2.78 Å (Co–Br–Sn 124°)", "Br3": "4 Sn (1 at 2.72 and 3 at 3.26 to 3.40 Å)"}, "shortest_distances_of_other_pairs_Å": {"Sn–Sn": 3.97}, "lowest_mixture_of_other_formulas": [{"formula": "SnBr2", "space_group": "Pnma", "share_of_atoms": 0.667, "formation_energy_eV_per_atom": -0.832, "structure_is_from": "the Materials Project"}, {"formula": "CoBr2", "space_group": "P-3m1", "share_of_atoms": 0.333, "formation_energy_eV_per_atom": -0.679, "structure_is_from": "the Materials Project"}], "energy_above_that_mixture_meV_per_atom": 68}, "structure": {"cell": {"a": 12.863, "b": 17.904, "c": 6.062, "beta": 122.32}, "sites": [["Co", "4e", 0, 0.1773, 0.25], ["Sn", "8f", 0.1366, 0.4009, 0.1222], ["Br", "8f", 0.1106, 0.0946, 0.6247], ["Br", "8f", 0.1283, 0.246, 0.1381], ["Br", "8f", 0.1584, 0.4187, 0.5901]], "relaxed_in": "r²SCAN+U+rVV10 (U = 2.3 eV on Co)", "before_relaxation": {"source": "a calculated one from the Alexandria database", "space_group": "C2/c", "cell": {"a": 13.132, "b": 18.206, "c": 6.174, "beta": 116.84}, "sites": [["Co", "4e", 0, 0.1768, 0.25], ["Sn", "8f", 0.1483, 0.3989, 0.171], ["Br", "8f", 0.1091, 0.0983, 0.587], ["Br", "8f", 0.1266, 0.2459, 0.142], ["Br", "8f", 0.1268, 0.4152, 0.5991]]}}, "notes_on_the_results": {"notes": ["The lowest orders that were compared lie within 1 meV per magnetic atom of each other, so in this method the crystal would order only below about 10 K, if at all, unless other pairs of spins couple more strongly.", "The crystal's relaxation moved far from the starting structure.", "Through its 4 Br, Co shares corners with 4 Sn. Through its 6 Br, Sn shares edges with 5 Sn, and corners with 2 Co and 2 Sn (Sn–Br–Sn 165°).", "The strongest bonds, judged by their lengths, form chains, and the shortest contact between those is Sn–Br at 3.26 Å.", "The formation energy is relative to Co's fitted energy, grey Sn and solid Br₂.", "Occupations of the d shells' natural orbitals, out of 1 for each spin, with U = 2.3 eV on Co: Co, majority 1.00 × 4, 0.99 and minority 0.99 × 2, 0.13, 0.12, 0.10.", "The electrons with a U may settle in several states, and this is the lowest that a search found in this cell.", "The band gap is direct, at a point near k = (0.59, 0.04, −0.49). Here k is in the reciprocal axes of the conventional cell."]}, "run_times": {"relaxation_and_ground_state": ["The learned potential PET-OMat, first guess at the structure, which DFT may not use (18 atoms): 11 s on 4 vCPUs (AMD EPYC).", "r²SCAN+U+rVV10 single point, 19 runs (spin-polarised): from 9 s (18 atoms, 45 k-points, light settings) to 47 s (36 atoms, 24 k-points, light settings) on 16 vCPUs (Intel Xeon), summing to 7.0 min.", "r²SCAN+U+rVV10 single point, 5 runs (18 atoms, 12 k-points, light settings): from 10 s to 26 s (spin-polarised) on 4 vCPUs (Intel Xeon), summing to 98 s.", "r²SCAN+U+rVV10 search for the lowest filling of the orbitals, 2 runs (18 atoms, 6 k-points, spin-polarised, light settings): 63 s to 3.9 min each on 4 vCPUs (Intel Xeon).", "r²SCAN+U+rVV10 relaxation, 4 runs (18 atoms, spin-polarised): from 51 s (72 k-points, 6 steps) to 2.2 min (16 k-points, 7 steps) on 16 vCPUs (Intel Xeon), summing to 5.3 min.", "r²SCAN+U+rVV10 single point with band energies, 4 runs (18 atoms, spin-polarised): from 26 s (12 k-points, bands at 11 k-points) to 75 s (72 k-points, bands at 17 k-points) on 16 vCPUs (Intel Xeon), summing to 3.7 min.", "r²SCAN+U+rVV10+SOC single point with band energies (18 atoms, 12 k-points, bands at 11 k-points): 38 s on 16 vCPUs (Intel Xeon).", "Together these used 4.9 vCPU-hours."]}}